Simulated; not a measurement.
{"formula": "Ba2ZrS4", "space_group": "I4/mmm", "property": "surface energy and band edges", "of": {"face": "(0 0 1)", "termination": "S, with Ba at 0.34 Å beneath it as cut"}, "method": {"name": "r²SCAN+rVV10 on a slab, with HSE06 for the band edges that are marked so", "program": "dft", "known_error": "In our tests on ten faces, ionisation energies were on average 0.4 eV off in HSE06 and 0.8 in r²SCAN, and up to 1.1 and 1.7 too low (MgO), and seven faces' affinities 0.3 and 0.4 eV off on average, and up to 0.9 and 1.2; the surface energy is untested."}, "notes": ["The cut breaks 8.1 Ba–S (3.07 Å) bonds per nm², for the two new faces together.", "The slab is bare and stoichiometric. A learned potential (PET-OMat) chose its cut and starting positions, from which r²SCAN+rVV10 relaxed it, with its middle held. A reconstruction may have been missed."], "caution": "The crystal's structure or ground state is in some doubt; see the notes after the results.", "values": {"surface_energy_J_per_m2": 0.5, "ionisation_energy_eV": 4.66, "electron_affinity_eV": 3.77, "ionisation_energy_hse06_eV": 4.96, "electron_affinity_hse06_eV": 3.61, "gap_at_face_eV": 0.89, "tensile_surface_stress_averaged_over_directions_N_per_m": 0.6, "outer_atoms_move_out_from_slab_middle_A": {"S": 0.02}}, "structure": {"cell": {"a": 4.959, "c": 15.761}, "sites": [["Ba", "4e", 0, 0, 0.3582], ["Zr", "2a", 0, 0, 0], ["S", "4c", 0, 0.5, 0], ["S", "4e", 0, 0, 0.1636]], "relaxed_in": "r²SCAN+rVV10", "starting_structure": "a calculated one from the Materials Project", "slab": {"atoms": 21, "thickness_A": 23.6, "surface_cell": {"a": 4.96, "b": 4.96, "gamma": 90.0}}}, "ground_state": {"method": "r²SCAN+rVV10", "program": "dft", "energy_above_hull_meV_per_atom": 0, "magnetic_order": "none"}, "notes_on_the_results": {"notes": ["The remaining notes are on the crystal's structure and ground state.", "At its size, the gap in r²SCAN+rVV10 is typically 20 to 40% too narrow, by our tests, and can be under half the real one."]}, "run_times": {"this_property": ["The learned potential PET-OMat, first guess at the structure, which DFT may not use (7 atoms): 10 s on 4 vCPUs (AMD EPYC).", "The learned potential PET-OMat, screening and relaxations of candidate slabs, 3 runs (at most 128 atoms): from 38 s (1 face) to 3.7 min (14 faces) on 16 vCPUs (AMD EPYC), summing to 5.4 min.", "r²SCAN+rVV10 relaxation in a fixed cell, 6 runs (cell with vacuum): from 11 s (14 atoms, 25 k-points, 6 steps) to 68 s (70 atoms, 9 k-points, 7 steps) on 16 vCPUs (AMD EPYC), summing to 3.8 min.", "r²SCAN+rVV10 single point, 6 runs: from 11 s (7 atoms, 160 k-points) to 42 s (28 atoms, 9 k-points, cell with vacuum) on 4 vCPUs (AMD EPYC), summing to 2.0 min.", "r²SCAN+rVV10 single point, 5 runs: from 11 s (14 atoms, 96 k-points) to 51 s (70 atoms, 12 k-points, cell with vacuum) on 16 vCPUs (AMD EPYC), summing to 2.6 min.", "r²SCAN+rVV10 single point with band energies, 3 runs (cell with vacuum): from 16 s (21 atoms, 36 k-points, bands at 17 k-points) to 90 s (70 atoms, 12 k-points, bands at 17 k-points) on 16 vCPUs (AMD EPYC), summing to 2.7 min.", "r²SCAN+rVV10 single point with band energies, 2 runs (7 atoms, bands at 1 k-point): 7 s (72 k-points) and 8 s (147 k-points) on 4 vCPUs (AMD EPYC).", "HSE06 single point with band energies (7 atoms, 72 k-points, bands at 1 k-point): 16 s on 16 vCPUs (AMD EPYC).", "HSE06 single point, 2 runs (cell with vacuum): 2.4 min (14 atoms, 16 k-points) and 14 min (28 atoms, 9 k-points) on 16 vCPUs (AMD EPYC).", "Together these used 8.5 vCPU-hours.", "These runs were for 3 cuts of its faces together."]}}